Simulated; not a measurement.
{"formula": "Ag2CdSiTe3Se", "space_group": "Cm", "property": "Seebeck coefficient against doping and temperature", "of": {"carriers": "holes"}, "method": {"name": "Boltzmann equation at a constant relaxation time, on r²SCAN's bands with spin–orbit coupling and without rVV10", "program": "The DFT code and BoltzTraP2 26.3.1", "known_error": "In our tests on 18 doped crystals with gaps under 1 eV in r²SCAN, it missed 76 measured coefficients by 24 μV/K in the median, and nine in ten by under 100."}, "notes": ["BoltzTraP2 interpolated the bands from 368 k-points that symmetry leaves distinct, and misses further points near the edges by about 1 meV.", "The undoped values hang on the gap, and the coefficient above all on the assumption that electrons and holes have the same relaxation time. At 300 and 600 K they hold only for a perfect crystal, since a real one's defects can outnumber so few carriers. At 300 K the coefficient can be tens of μV/K off, since the sums count no state over 18 kT from the Fermi level.", "Each mass is that of one parabolic band with as many holes and the same conductivity or Seebeck coefficient. Those are of the holes alone, and count the undoped crystal's own among them.", "The values without an axis are for grains of all orientations side by side. In so low a symmetry the axes are the conductivity's principal ones, which are found anew at each doping and temperature.", "While one sign of carrier conducts, the coefficient depends on how the relaxation time changes with energy, and not on its length. The second set of values has scattering in proportion to the density of states, which in doped crystals missed measurements by more, nearly always falling short, and sometimes had the wrong sign.", "Doping only moves the Fermi level in the static crystal's bands, which is crude at 10²¹ per cm³. Phonon drag and polarons are left out, and whether the crystal can be so doped or so heated isn't calculated.", "The remaining notes are on the crystal's structure and ground state.", "r²SCAN+rVV10 puts Cu's and Ag's filled d levels too high, so such a compound's gap is typically 0.6 to 1.1 eV too narrow, and can close.", "With spin–orbit coupling a gap in r²SCAN+rVV10 is usually too narrow, so it needn't be nearer the real one than the gap without."], "caution": "Some of these results are doubtful; see the notes after them.", "structure": {"cell": {"a": 8.649, "b": 8.768, "c": 7.509, "beta": 124.24}, "sites": [["Ag", "4b", 0, 0.2339, 0], ["Cd", "2a", 0.508, 0, 0.4807], ["Si", "2a", 0.0165, 0, 0.4788], ["Te", "2a", 0.6615, 0, 0.2288], ["Te", "4b", 0.1205, 0.2275, 0.7269], ["Se", "2a", 0.1258, 0, 0.262]], "relaxed_in": "r²SCAN+rVV10", "starting_structure": "a calculated one from the Open Quantum Materials Database"}, "values": {"net_doping_per_cm3": [1e+18, 1e+19, 1e+20, 1e+21], "seebeck_coefficient_microvolt_per_K": {"300 K": [428, 251, 134, 59], "600 K": [592, 409, 235, 100], "900 K": [24, 460, 296, 129]}, "seebeck_coefficient_with_scattering_by_density_of_states_microvolt_per_K": {"300 K": [302, 123, 33, 24], "600 K": [318, 256, 101, 43], "900 K": [-352, 54, 164, 63]}, "seebeck_coefficient_by_axis_microvolt_per_K": {"best conducting": {"300 K": [420, 243, 132, 62], "600 K": [593, 405, 235, 98], "900 K": [174, 468, 294, 123]}, "second": {"300 K": [454, 273, 134, 49], "600 K": [587, 407, 226, 94], "900 K": [-156, 441, 289, 131]}, "third": {"300 K": [435, 261, 147, 58], "600 K": [593, 424, 249, 111], "900 K": [-84, 453, 315, 150]}}, "conductivity_over_relaxation_time_1e18_per_ohm_m_s": {"300 K": [0.062, 0.58, 4.5, 33], "600 K": [0.044, 0.43, 3.9, 30], "900 K": [0.11, 0.36, 3.4, 28]}, "conductivity_over_relaxation_time_by_axis_1e18_per_ohm_m_s": {"best conducting": {"300 K": [0.13, 1.2, 8.6, 65], "600 K": [0.084, 0.82, 7.5, 60], "900 K": [0.16, 0.68, 6.4, 53]}, "second": {"300 K": [0.034, 0.33, 2.9, 17], "600 K": [0.027, 0.26, 2.4, 16], "900 K": [0.083, 0.22, 2.0, 15]}, "third": {"300 K": [0.025, 0.24, 2.0, 16], "600 K": [0.02, 0.19, 1.8, 16], "900 K": [0.081, 0.18, 1.7, 15]}}, "undoped_seebeck_coefficient_microvolt_per_K": {"300 K": -584, "600 K": -323, "900 K": -228}, "undoped_seebeck_coefficient_with_scattering_by_density_of_states_microvolt_per_K": {"300 K": -969, "600 K": -498, "900 K": -323}, "undoped_seebeck_coefficient_by_axis_microvolt_per_K": {"best conducting": {"300 K": -275, "600 K": -172, "900 K": -125}, "second": {"300 K": -870, "600 K": -458, "900 K": -318}, "third": {"300 K": -759, "600 K": -396, "900 K": -284}}, "undoped_conductivity_over_relaxation_time_1e18_per_ohm_m_s": {"300 K": 9e-06, "600 K": 0.0098, "900 K": 0.14}, "undoped_conductivity_over_relaxation_time_by_axis_1e18_per_ohm_m_s": {"best conducting": {"300 K": 1.2e-05, "600 K": 0.012, "900 K": 0.17}, "second": {"300 K": 8.1e-06, "600 K": 0.0091, "900 K": 0.12}, "third": {"300 K": 7.3e-06, "600 K": 0.0083, "900 K": 0.11}}, "undoped_carriers_of_each_sign_per_cm3": {"300 K": 31000000000000.0, "600 K": 4.1e+16, "900 K": 7.2e+17}, "fermi_level_below_the_valence_band_top_eV": {"300 K": [-0.05, 0.01, 0.1, 0.26], "600 K": [-0.2, -0.08, 0.05, 0.24], "900 K": [-0.36, -0.2, -0.02, 0.22]}, "conductivity_mass_in_electron_masses": {"300 K": [0.45, 0.49, 0.63, 0.86], "600 K": [0.65, 0.66, 0.72, 0.93], "900 K": [0.8, 0.81, 0.84, 1.0]}, "seebeck_mass_in_electron_masses": {"300 K": [0.6, 0.69, 1.1, 2.0], "600 K": [1.2, 1.2, 1.4, 1.8], "900 K": [1.5, 1.5, 1.5, 1.7]}, "highest_power_factor_over_relaxation_time_1e10_W_per_m_K2_s": {"300 K": 12, "600 K": 32, "900 K": 48}, "doping_at_that_power_factor_per_cm3": {"300 K": 7e+20, "600 K": 6e+20, "900 K": 7e+20}, "seebeck_coefficient_at_that_power_factor_microvolt_per_K": {"300 K": 71, "600 K": 128, "900 K": 158}, "with_a_coefficient_of_at_least_100_microvolt_per_K": {"highest_power_factor_over_relaxation_time_1e10_W_per_m_K2_s": {"300 K": 10}, "doping_at_that_power_factor_per_cm3": {"300 K": 3e+20}, "seebeck_coefficient_at_that_power_factor_microvolt_per_K": {"300 K": 100}}, "gap_of_these_bands_eV": 0.59}, "ground_state": {"method": "r²SCAN+rVV10", "program": "dft", "energy_above_hull_meV_per_atom": 41, "magnetic_order": "none"}, "notes_on_the_results": {"notes": ["The undoped crystal's own electrons and holes change the coefficient by 10 μV/K or more up to 10¹⁸ per cm³ at 600 K and up to 10¹⁹ at 900 K, and the second set's often at heavier doping and lower temperature too. Those values hang on the gap, and on giving electrons and holes the same relaxation time. r²SCAN usually makes a gap too narrow. HSE06 gives these bands a gap of 1.01 eV.", "The bands have a gap of 0.59 eV, against a gap of 0.71 eV without spin–orbit coupling.", "Within 0.3 eV of their top, the valence bands have maxima at Γ (one valley), at a point near k = (1, 0, −0.43) (one valley, in one spin–orbit branch, 0.07 eV lower) and at Γ (one valley, 0.18 eV lower). Here k is in the reciprocal axes of the conventional cell. Valleys with a barrier of under 15 meV between them count as one. Where the coupling parts the spins, a valley that is named for a point may lie beside it.", "The highest power factor is sought among the dopings of 10¹⁷ to 10²¹ per cm³ that give the coefficient the carriers' own sign, and leave the Fermi level within 0.5 eV of the gap. At 300 K its coefficient is under 100 μV/K in size, so the carriers' own conduction of heat would leave a poor thermoelectric."]}, "run_times": {"this_property": ["r²SCAN single point, 2 runs (8 atoms): 8 s (36 k-points) and 24 s (180 k-points) on 4 vCPUs (AMD EPYC).", "r²SCAN single point with band energies (8 atoms, 100 k-points, bands at 178 k-points): 10 s on 16 vCPUs (AMD EPYC).", "r²SCAN single point with band energies, 2 runs (8 atoms, 100 k-points): 17 s (bands at 15 k-points) and 18 s (bands at 29 k-points) on 4 vCPUs (AMD EPYC).", "r²SCAN+SOC single point with band energies, 4 runs (8 atoms, 75 k-points): from 29 s (bands at 35 k-points) to 81 s (bands at 172 k-points) on 16 vCPUs (AMD EPYC), summing to 3.7 min.", "BoltzTraP2, band interpolation and Boltzmann transport (8 atoms, 10 bands, 368 irreducible k-points): 24 s on 4 vCPUs (AMD EPYC).", "BoltzTraP2, band interpolation and search for valleys (8 atoms, 10 bands, 368 irreducible k-points): 19 s on 4 vCPUs (AMD EPYC).", "Together these used 70 vCPU-minutes."]}}